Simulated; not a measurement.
{"material": "amorphous SiO₂/largely crystalline HfO₂ with an oxide layer of 75% In and 25% Ca", "family": "dipole layers between amorphous silica and largely crystalline hafnia", "design": {"dopant": "Ca", "codopant": "In", "share": 75}, "added_cations_1e14_per_cm2": {"Ca": 1.81, "In": 5.44}, "method": "Learned potentials made this structure. NEP89 quenched the two films, and PET-MAD relaxed them, and then, with every mass set to 25 u, melted the middle of the stack at 5000 K, held it at 3200 K for 4.5 ps, cooled it to 1400 K in 9 ps and then to 100 K, and relaxed it. r²SCAN at 500 eV (PAW, Γ point, dipole correction) then relaxed it for up to 12 steps, towards 0.12 eV/Å. Atoms tagged 0 stayed where the potentials put them, and those tagged 2 moved as one body. The undoped stacks' and crystalline oxides' values were calculated beforehand in the DFT code, with the same PAW files. A threshold shift is the vacuum step of a blank, which is the same stack with a layer of HfO₂, less this stack's.", "check_against_measurements": "This method missed its check: for six elements, differences between mean shifts were 0.32 V off, where 0.25 was allowed and predicting no change gives 0.44. That supports a large change's direction, and not its size. The other quantities are unchecked. No measured shift was compared for Ca. No measured shift was compared for In.", "limits": "There is no silicon channel, gate metal or fixed charge, and the layer was put at the interface by hand. The potentials have no explicit long-range electrostatics. PET-MAD's energies favour large dipoles more than r²SCAN's do, so it probably exaggerates differences between layers. The slab's free faces can set its gap. The melt's height is fixed by an assumed volume for each oxide, which the added thickness mostly repeats.", "note": "This is one small glass. Its step scatters from glass to glass by 0.6 to 1.2 V, depending on the layer, so only the mean of many is a prediction. A state's shares are as the DFT code divides it among the atoms, and another division would give other shares.", "zero_of_the_shifts": "The blank only adds HfO₂ to HfO₂, which should shift nothing, yet its vacuum step lies 0.26 ± 0.05 V from that of the stack with no layer, for an unknown cause. So the zero of these shifts is unsure by about that much, and those from the blank were mostly more negative than the measured ones.", "threshold_shift_of_all_cells_V": {"mean": -0.485, "standard_error": 0.079, "cells": 127, "mean_from_the_stack_with_no_layer": -0.219}, "r2SCAN": {"vacuum_step_hafnia_less_silica_eV": -2.581, "slab_gap_eV": 2.813, "highest_filled_state_shares": {"Si": 0.03, "O": 0.95, "Hf": 0.0, "In": 0.0, "Ca": 0.01}, "lowest_empty_state_shares": {"Si": 0.04, "O": 0.52, "Hf": 0.02, "In": 0.41, "Ca": 0.01}, "threshold_shift_V": 0.439, "largest_force_left_eV_per_angstrom": 0.444, "dopants": {"Ca": {"effective_coordination_number": 4.93, "oxygen_bond_angstrom": 2.379, "share_of_its_oxygens_on_Si": 0.8, "share_of_its_oxygens_on_Hf": 0.4}, "In": {"effective_coordination_number": 4.26, "oxygen_bond_angstrom": 2.086, "share_of_its_oxygens_on_Si": 0.65, "share_of_its_oxygens_on_Hf": 0.39}}, "Si_O_Si_bridges": 37, "oxygens_on_one_Si": 22, "O_O_bonds": 0}, "structure_from_the_learned_potentials": {"cell_angstrom": [10.5, 10.5, 29.0], "elements": "Si Si O O O Si O Si Si O O Si O O Si O O O O O O Si O O Si Si Si Si O O O Si O O O O Si O Si O O O O O Si O O O Si O O Si O Si O O Si O O O Si O Si O O O O O Si O Si O Hf O Hf O O O O O O O O O Hf Hf Hf Hf O O O O O O O Hf Hf Hf O O O O O Hf Hf O O O O Hf O Hf O O O Hf O Hf Hf O Hf O O Hf O O O O Hf Hf Hf O Hf O O O O O Hf O Hf O O O In O Ca O O O O In In O O O O In O Ca In In O", "tags": "1101001110111000010010110100001001100010000000110111110001011111001110111111111111212121212221121122212222212222121221221212122121211121211112221111111111111111111", "positions_angstrom": [[7.014, 0.542, 16.319], [5.703, 7.522, 9.635], [6.332, 1.3, 5.301], [0.491, 5.439, 12.492], [5.314, 8.679, 8.508], [4.929, 1.329, 6.155], [2.536, 3.813, 12.96], [8.792, 4.52, 10.429], [1.672, 0.177, 14.023], [9.841, 3.925, 7.028], [4.781, 5.369, 12.985], [0.715, 2.107, 16.12], [9.524, 3.168, 11.147], [1.359, 10.039, 5.548], [8.41, 9.022, 7.495], [3.289, 8.158, 5.728], [5.456, 6.79, 6.524], [9.94, 5.619, 10.092], [3.045, 9.826, 7.74], [9.927, 9.384, 7.066], [4.488, 6.508, 10.087], [8.284, 3.799, 7.49], [1.399, 2.081, 11.338], [5.635, 10.148, 16.59], [10.483, 0.13, 6.193], [10.476, 8.682, 12.293], [7.74, 1.018, 6.075], [6.879, 6.454, 7.219], [4.402, 2.863, 6.235], [0.426, 1.409, 7.063], [0.577, 0.915, 15.013], [3.821, 6.833, 6.507], [3.861, 0.31, 5.464], [2.693, 1.237, 13.358], [5.575, 0.697, 13.448], [8.003, 7.577, 6.89], [0.567, 2.962, 7.454], [3.082, 6.84, 7.985], [0.096, 2.158, 10.386], [7.867, 2.301, 7.062], [8.279, 9.181, 9.087], [9.19, 0.723, 5.322], [6.716, 6.516, 8.838], [3.444, 5.372, 5.88], [4.472, 10.071, 8.514], [1.948, 3.514, 6.88], [4.375, 3.604, 14.863], [4.172, 10.406, 10.04], [2.856, 9.693, 6.11], [7.796, 4.998, 11.583], [9.87, 0.746, 10.053], [3.34, 5.792, 9.194], [6.281, 7.968, 11.085], [7.48, 5.369, 15.198], [8.104, 3.951, 9.081], [0.556, 2.949, 9.072], [3.469, 4.04, 6.83], [0.906, 9.916, 12.816], [7.447, 10.14, 6.857], [9.676, 8.541, 16.378], [3.635, 4.631, 13.838], [4.22, 2.418, 11.567], [0.719, 6.064, 11.048], [0.748, 7.71, 11.247], [3.98, 4.497, 8.335], [5.157, 0.792, 7.688], [2.048, 5.604, 10.156], [7.344, 0.593, 10.75], [2.75, 2.39, 12.204], [7.414, 4.981, 6.794], [8.608, 10.205, 10.353], [9.129, 9.287, 11.608], [7.704, 6.589, 19.612], [7.772, 3.153, 18.132], [7.786, 1.495, 19.511], [6.136, 5.287, 19.223], [9.522, 2.582, 20.054], [6.147, 0.125, 19.734], [7.486, 6.688, 14.207], [10.315, 3.366, 15.587], [5.903, 7.761, 20.091], [2.553, 7.648, 16.507], [2.479, 9.455, 23.69], [2.222, 2.401, 16.511], [2.477, 2.771, 22.165], [4.203, 6.604, 16.069], [5.977, 8.02, 22.171], [9.604, 8.964, 18.309], [4.228, 6.617, 21.685], [2.403, 2.155, 19.824], [9.479, 9.451, 23.695], [7.727, 9.139, 21.878], [2.477, 1.395, 23.637], [9.462, 7.739, 20.065], [4.527, 7.655, 17.985], [4.23, 0.106, 23.262], [2.461, 8.7, 18.185], [9.517, 4.019, 17.462], [2.478, 6.645, 23.64], [0.728, 9.138, 21.875], [0.73, 6.618, 21.684], [9.327, 0.047, 19.69], [0.727, 3.888, 21.872], [5.978, 2.772, 22.165], [7.729, 0.104, 23.263], [2.475, 4.204, 23.692], [7.726, 6.619, 21.684], [4.099, 5.14, 17.686], [4.226, 1.368, 21.681], [7.728, 5.355, 23.264], [0.73, 1.367, 21.679], [9.478, 2.771, 22.165], [7.511, 4.044, 14.243], [5.979, 4.2, 23.694], [3.869, 10.091, 18.706], [4.227, 5.355, 23.266], [7.729, 1.367, 21.68], [5.9, 9.158, 18.435], [0.728, 5.354, 23.263], [9.478, 6.642, 23.638], [0.487, 1.238, 19.523], [4.228, 3.889, 21.877], [2.546, 5.16, 19.784], [9.478, 8.021, 22.169], [2.603, 7.722, 19.95], [4.231, 9.141, 21.874], [9.478, 1.391, 23.634], [9.23, 5.349, 19.126], [2.479, 8.021, 22.168], [4.396, 1.31, 19.599], [0.729, 0.106, 23.261], [0.992, 10.084, 18.419], [4.251, 6.286, 19.539], [8.809, 5.425, 16.149], [5.977, 9.449, 23.699], [4.47, 2.542, 18.036], [9.478, 4.202, 23.692], [10.426, 2.009, 17.627], [5.902, 3.869, 17.72], [6.029, 2.588, 20.058], [0.687, 6.116, 19.554], [5.979, 1.389, 23.632], [7.728, 3.889, 21.875], [5.975, 6.64, 23.64], [2.609, 3.672, 18.078], [6.183, 5.325, 16.207], [0.744, 6.933, 15.416], [0.65, 7.537, 18.213], [2.872, 5.707, 14.82], [6.565, 2.089, 16.132], [7.716, 10.426, 15.014], [4.624, 9.837, 14.699], [8.412, 8.538, 14.784], [7.639, 8.049, 18.201], [7.801, 0.264, 17.724], [0.821, 4.766, 17.931], [5.148, 7.897, 14.963], [6.405, 6.314, 12.298], [2.614, 9.72, 14.903], [9.754, 3.943, 13.358], [5.964, 2.604, 14.189], [5.429, 0.762, 11.321], [10.021, 7.914, 13.656]]}, "structure_after_r2SCAN": {"cell_angstrom": [10.5, 10.5, 29.0], "elements": "Si Si O O O Si O Si Si O O Si O O Si O O O O O O Si O O Si Si Si Si O O O Si O O O O Si O Si O O O O O Si O O O Si O O Si O Si O O Si O O O Si O Si O O O O O Si O Si O Hf O Hf O O O O O O O O O Hf Hf Hf Hf O O O O O O O Hf Hf Hf O O O O O Hf Hf O O O O Hf O Hf O O O Hf O Hf Hf O Hf O O Hf O O O O Hf Hf Hf O Hf O O O O O Hf O Hf O O O In O Ca O O O O In In O O O O In O Ca In In O", "tags": "1101001110111000010010110100001001100010000000110111110001011111001110111111111111212121212221121122212222212222121221221212122121211121211112221111111111111111111", "positions_angstrom": [[7.259, 0.014, 15.949], [5.704, 7.515, 9.639], [6.332, 1.3, 5.301], [0.847, 5.552, 12.534], [5.314, 8.679, 8.508], [4.929, 1.329, 6.155], [2.631, 3.481, 12.994], [8.774, 4.446, 10.473], [1.916, -0.318, 13.553], [9.841, 3.925, 7.028], [4.973, 4.904, 12.801], [1.194, 1.323, 15.892], [9.605, 3.11, 11.182], [1.359, 10.039, 5.548], [8.41, 9.022, 7.495], [3.289, 8.158, 5.728], [5.456, 6.79, 6.524], [9.988, 5.489, 10.202], [3.045, 9.826, 7.74], [9.927, 9.384, 7.066], [4.481, 6.516, 10.092], [8.284, 3.799, 7.49], [1.518, 2.001, 11.279], [5.993, 9.44, 16.16], [10.483, 0.13, 6.193], [10.588, 8.65, 11.939], [7.74, 1.018, 6.075], [6.879, 6.454, 7.219], [4.402, 2.863, 6.235], [0.426, 1.409, 7.063], [1.005, 0.077, 14.86], [3.821, 6.833, 6.507], [3.861, 0.31, 5.464], [2.878, 0.928, 13.234], [5.753, 0.215, 13.358], [8.003, 7.577, 6.89], [0.567, 2.962, 7.454], [3.082, 6.84, 7.985], [0.165, 2.111, 10.365], [7.867, 2.301, 7.062], [8.279, 9.181, 9.087], [9.19, 0.723, 5.322], [6.716, 6.516, 8.838], [3.444, 5.372, 5.88], [4.472, 10.071, 8.514], [1.948, 3.514, 6.88], [4.706, 3.189, 14.732], [4.101, 10.374, 10.035], [2.856, 9.693, 6.11], [7.701, 5.002, 11.486], [9.933, 0.709, 10.021], [3.37, 5.781, 9.173], [6.23, 8.0, 11.107], [7.976, 4.833, 14.866], [8.104, 3.951, 9.081], [0.556, 2.949, 9.072], [3.469, 4.04, 6.83], [1.046, 9.923, 12.234], [7.447, 10.14, 6.857], [10.298, 7.95, 16.139], [3.896, 4.198, 13.736], [4.457, 2.162, 11.657], [0.825, 6.004, 10.984], [0.811, 7.653, 10.898], [3.98, 4.497, 8.335], [5.157, 0.792, 7.688], [2.102, 5.463, 10.106], [7.436, 0.613, 10.773], [2.921, 2.12, 12.132], [7.414, 4.981, 6.794], [8.657, 10.201, 10.314], [9.142, 9.188, 11.488], [8.231, 5.924, 19.294], [8.233, 2.487, 17.782], [8.282, 0.826, 19.2], [6.693, 4.636, 18.818], [10.04, 1.874, 19.766], [6.676, -0.579, 19.58], [8.051, 6.244, 14.047], [10.893, 2.625, 15.325], [6.473, 7.089, 19.79], [3.337, 7.549, 16.049], [3.05, 8.716, 23.4], [2.704, 1.54, 16.334], [3.048, 2.031, 21.875], [4.773, 6.105, 15.792], [6.548, 7.28, 21.88], [10.294, 8.198, 18.058], [4.798, 5.877, 21.394], [2.951, 1.458, 19.563], [10.05, 8.712, 23.405], [8.298, 8.399, 21.588], [3.048, 0.655, 23.347], [10.077, 6.977, 19.772], [5.131, 7.007, 17.677], [4.8, -0.634, 22.972], [3.101, 8.09, 17.935], [10.0, 3.311, 17.153], [3.049, 5.906, 23.35], [1.299, 8.399, 21.585], [1.302, 5.878, 21.394], [9.826, -0.644, 19.24], [1.298, 3.149, 21.582], [6.549, 2.032, 21.875], [8.3, -0.635, 22.973], [3.046, 3.464, 23.401], [8.297, 5.879, 21.394], [4.583, 4.556, 17.313], [4.798, 0.628, 21.391], [8.299, 4.615, 22.974], [1.301, 0.627, 21.389], [10.049, 2.031, 21.874], [7.913, 3.516, 13.913], [6.55, 3.46, 23.404], [4.485, 9.477, 18.408], [4.798, 4.615, 22.976], [8.3, 0.627, 21.39], [6.496, 8.58, 18.16], [1.3, 4.615, 22.972], [10.049, 5.902, 23.348], [1.02, 0.575, 19.215], [4.799, 3.15, 21.587], [3.121, 4.494, 19.466], [10.049, 7.281, 21.879], [3.288, 7.079, 19.698], [4.802, 8.402, 21.583], [10.049, 0.651, 23.343], [9.733, 4.686, 18.754], [3.05, 7.282, 21.878], [4.948, 0.677, 19.333], [1.3, -0.634, 22.971], [1.599, 9.389, 18.234], [4.819, 5.614, 19.234], [9.281, 4.662, 15.826], [6.548, 8.709, 23.409], [5.025, 1.972, 17.806], [10.05, 3.462, 23.402], [10.844, 1.254, 17.344], [6.408, 3.251, 17.225], [6.588, 1.89, 19.811], [1.227, 5.364, 19.252], [6.55, 0.65, 23.342], [8.3, 3.15, 21.585], [6.546, 5.901, 23.35], [3.166, 3.004, 17.712], [6.669, 4.877, 15.87], [1.605, 6.936, 14.528], [1.384, 6.791, 17.923], [3.219, 5.286, 14.768], [6.814, 1.571, 15.774], [8.182, 9.976, 14.761], [4.822, 9.166, 14.403], [8.878, 8.079, 14.688], [8.24, 7.447, 17.934], [7.907, -0.269, 17.431], [1.315, 3.897, 17.788], [5.565, 7.232, 14.278], [6.394, 6.298, 12.377], [2.855, 8.927, 13.903], [10.488, 3.64, 13.306], [6.227, 2.223, 13.798], [5.533, 0.35, 11.289], [10.429, 7.951, 13.382]]}, "run_times": ["melt and quench of 2 cells with the learned potential PET-MAD, 64 runs (163 atoms): 2,152 to 5,158 s each on 4 vCPUs (AMD EPYC, Intel Xeon).", "r²SCAN relaxation, 127 runs (163 atoms): 127 to 1,056 s each on 16 vCPUs (AMD EPYC, Intel Xeon).", "HSE06 single point, 4 runs (163 atoms): 449 to 488 s each on 16 vCPUs (AMD EPYC)."]}